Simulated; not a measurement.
{"formula": "Sr(AsF6)F", "space_group": "P-1", "property": "band gap under pressure", "method": {"name": "r²SCAN, from cells of slightly less and more volume with the shape and atoms relaxed, at 0 K", "program": "dft", "known_error": "In our tests of r²SCAN on nine mostly stiff crystals without moments, the gap's dE/d ln V was on average 1.0 eV from the measured one and its dE/dP 7 meV per GPa, though a soft crystal's error per GPa can be many times that."}, "notes": ["The remaining notes are on the crystal's structure and ground state.", "The gap of a halide in r²SCAN is typically 25 to 35% too narrow, by our tests."], "caution": "Some of these results are doubtful; see the notes after them.", "values": {"gap_slope_with_pressure_meV_per_GPa": -7.2, "gap_slope_with_log_volume_eV": 0.22, "least_direct_gap_slope_with_log_volume_eV": 0.21, "hydrostatic_bulk_modulus_GPa": 31.0}, "structure": {"cell": {"a": 4.654, "b": 7.202, "c": 7.759, "alpha": 104.43, "beta": 84.95, "gamma": 98.4}, "sites": [["Sr", "2i", 0.2399, 0.3203, 0.337], ["As", "2i", 0.3333, 0.1844, 0.8161], ["F", "2i", 0.1051, -0.0289, 0.8239], ["F", "2i", 0.1914, 0.1811, 0.6139], ["F", "2i", 0.0735, 0.3196, 0.9322], ["F", "2i", 0.2549, 0.6012, 0.5863], ["F", "2i", 0.433, 0.6076, 0.2], ["F", "2i", 0.5272, 0.8094, 0.9808], ["F", "2i", 0.4057, -0.0434, 0.2968]], "relaxed_in": "r²SCAN", "starting_structure": "a guess, made by putting other elements into another crystal's structure, and relaxing or resizing it with learned potentials"}, "ground_state": {"method": "r²SCAN", "program": "dft", "energy_above_hull_meV_per_atom": 0, "band_gap_eV": 5.5, "magnetic_order": "none"}, "notes_on_the_results": {"notes": ["With 2% less and more volume (steps of 0.02 in ln V), and the shape and atoms relaxed, the pressure changes by +0.64 and −0.60 GPa, which is a bulk modulus of 31.0 GPa. Each 1% of volume changes a by 0.30%, b by −0.05% and c by 0.82%, and the angles too.", "The r²SCAN gap changes by −4 meV when squeezed and by +5 meV when stretched, so dE/d ln V is 0.22 eV and dE/dP is −7.2 meV per GPa.", "The gap stays direct, so the least direct gap has nearly the same slope.", "A slope of under 1 eV in the volume is within the method's error, so even its sign is unsure.", "The remaining notes are on the crystal's structure and ground state.", "The crystal's relaxation moved far from the starting structure."]}, "run_times": {"this_property": ["r²SCAN relaxation in a fixed cell, 11 runs (18 atoms, 160 k-points): from 11 s (2 steps) to 29 s (5 steps) on 16 vCPUs (AMD EPYC), summing to 3.6 min.", "r²SCAN single point with band energies, 3 runs (18 atoms, 45 k-points): from 7 s to 17 s (both of those: bands at 60 k-points) on 16 vCPUs, summing to 37 s.", "Together these used 67 vCPU-minutes."]}}